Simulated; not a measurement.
{"formula": "K2Au2P2Se6", "space_group": "C2/m", "property": "electronic permittivity and Born charges", "method": {"name": "HSE06 perturbation theory, with the ions held, on the structure from r²SCAN+rVV10", "program": "dft", "known_error": "In our tests of HSE06 on 19 crystals without moments, the electronic permittivity was typically 2% from the measured one, and at worst 35% too low."}, "notes": ["The indices and the reflectance, at normal incidence, hold well below the gap and above the vibrations, and the polarisability is by Clausius and Mossotti's relation. A single permittivity is a mean over directions, and the single index and the reflectance follow from the mean electronic permittivity. The principal indices are listed lowest first, and the birefringence is their spread.", "Tensors have x along a and y in the plane of a and b, and a Born tensor is that of the atom at its site's listed position, with a row for each direction of the field. An element's sites are numbered in the structure's order.", "The structure's stability wasn't tested in HSE06.", "The values leave out spin–orbit coupling.", "The remaining notes are on the crystal's structure and ground state.", "The gap in r²SCAN+rVV10 is typically 20 to 30% too narrow, by our tests."], "caution": "Some of these results are doubtful; see the notes after them.", "values": {"electronic_permittivity": 5.81, "refractive_index": 2.41, "principal_refractive_indices": [2.354, 2.401, 2.477], "birefringence": 0.123, "reflectance_below_the_gap": 0.171, "electronic_polarisability_Å3_per_formula_unit": 47.0, "electronic_permittivity_tensor": [[5.75, 0, -0.29], [0, 5.76, 0], [-0.29, 0, 5.92]], "born_charges_e": [{"site": "K", "mean": 1.32, "tensor": [[1.3, 0, 0.12], [0, 1.36, 0], [0, 0, 1.32]]}, {"site": "Au", "mean": 0.29, "tensor": [[-0.05, 0, -0.24], [0, 0.04, 0], [0.01, 0, 0.87]]}, {"site": "P", "mean": 1.8, "tensor": [[2.25, 0, 0.75], [0, 1.73, 0], [-0.36, 0, 1.43]]}, {"site": "Se1", "mean": -1.42, "tensor": [[-2.19, 0, -0.81], [0, -0.64, 0], [-0.32, 0, -1.43]]}, {"site": "Se2", "mean": -1.0, "tensor": [[-0.66, 0.33, 0.09], [0.52, -1.24, 0], [0.33, -0.13, -1.09]]}]}, "structure": {"cell": {"a": 12.111, "b": 7.197, "c": 8.119, "beta": 115.47}, "sites": [["K", "4i", 0.2, 0, 0.7439], ["Au", "4g", 0, 0.2392, 0], ["P", "4i", 0.4767, 0, 0.3498], ["Se", "4i", 0.2822, 0, 0.1941], ["Se", "8j", 0.0759, 0.2463, 0.3283]], "relaxed_in": "r²SCAN+rVV10", "starting_structure": "a calculated one from the Materials Project"}, "ground_state": {"method": "r²SCAN+rVV10", "program": "dft", "energy_above_hull_meV_per_atom": 0, "magnetic_order": "none"}, "notes_on_the_results": {"notes": ["Those differ slightly, which adds to the error of any difference between the runs, and can by itself fail a check.", "The field's k-mesh was a little too coarse. So HSE06's response is corrected by two thirds of the change that r²SCAN shows from that mesh to a converged one, since HSE06's electronic permittivity changed by about that share in our tests. Uncorrected, the mean electronic permittivity is 5.64.", "Where the gap without exact exchange is narrow or closed, as it is here, HSE06's electronic permittivity can be far off."]}, "run_times": {"this_property": ["HSE06 single point (12 atoms, 24 k-points): 16 s on 16 vCPUs (Intel Xeon).", "HSE06 DFPT permittivity and Born charges with their ground state (12 atoms, 24 k-points): 10 min on 32 vCPUs (AMD EPYC).", "r²SCAN DFPT permittivity and Born charges with their ground state (12 atoms, 24 k-points): 1.7 min on 16 vCPUs (Intel Xeon).", "r²SCAN DFPT permittivity and Born charges with their ground state (12 atoms, 72 k-points, further k-points of its own for the field's response): 67 s on 16 vCPUs (AMD EPYC).", "Together these used 6.2 vCPU-hours."]}}